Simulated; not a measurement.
{"formula": "La2Rh4GeP3", "space_group": "P-4m2", "property": "magnetic ground state among collinear orders", "method": {"name": "r²SCAN", "program": "dft", "known_error": "On metals with no moment on V to Ni or in an f shell in our tests, it told rightly whether a magnet has a net moment or is an antiferromagnet in 4 of 7, gave moments to 7 of 18 that have no magnetic order, and made weak magnets' moments several times too large. Its competing phases and elements may have used any of our builds. Put on one zero, their energies agreed within 0.13 meV per atom in nine of ten, but about one magnetic run in fifty ended in another state."}, "notes": ["The moments are spins alone, and a site's is that within a sphere whose radius is about 0.4 of its atom's shortest bond.", "A label such as Rh1 counts that element's sites, in the structure's order.", "The polarisation is averaged over about 0.1 eV."], "caution": "Some of these results are doubtful; see the notes after them.", "structure": {"cell": {"a": 4.213, "c": 9.752}, "sites": [["La", "2g", 0, 0.5, 0.2547], ["Rh", "1a", 0, 0, 0], ["Rh", "1b", 0.5, 0.5, 0], ["Rh", "2g", 0, 0.5, 0.6234], ["Ge", "1c", 0.5, 0.5, 0.5], ["P", "1d", 0, 0, 0.5], ["P", "2g", 0, 0.5, 0.8685]], "relaxed_in": "r²SCAN", "starting_structure": "a calculated one from the Alexandria database"}, "values": {"magnetic_order": "ferromagnetic", "kind_of_order_is_decided_in_this_method": false, "net_moment_μB_per_formula_unit": 0.7, "magnetisation_T": 0.047, "site_moments_μB": {"Rh1": 0.3, "Rh2": 0.3}, "spin_polarisation_at_fermi_level_percent": 24, "list_of_orders": [{"order": "parallel spins", "energy_meV_per_magnetic_atom": 0}, {"order": "spins opposed in none of the Rh1–Rh2 pairs at 2.98 Å, none of the Rh2–Rh2 pairs at 4.21 Å and all of the Rh1–Rh1 pairs at 9.75 Å", "energy_meV_per_magnetic_atom": 1.8}, {"order": "spins opposed in all of the Rh2–Rh2 pairs at 4.21 Å (0.2 μB on only half of the Rh)", "energy_meV_per_magnetic_atom": 4.0}]}, "ground_state": {"method": "r²SCAN", "program": "dft", "energy_above_hull_meV_per_atom": 36}, "notes_on_the_results": {"notes": ["By their coarse meshes of k-points, the list's energies can be several meV off.", "The magnetic order is undecided, since the lowest states are too close to rank with confidence. One of them has opposed spins and no net moment, and the values are for another. DFT often gives a metal weak moments that the real one lacks, so this one's may not be real.", "This is the lowest state found from 11 collinear starts. The list's distances and energies, per magnetic atom, are from rougher runs with fewer k-points, on the structure relaxed from parallel spins. With the full k-points, and relaxed only where that promised a gain, the best other state lies 1.1 meV per magnetic atom higher. The list leaves out further states, from +4.5 up. The atoms that count as magnetic here are half of the Rh.", "The ground state leaves out spin–orbit coupling, which is strong on Rh, and can change or remove the moments, and with them the order and any gap."]}}